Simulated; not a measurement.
{"formula": "V4Mo3Pt", "space_group": "P4/mmm", "property": "relaxed structure and formation energy", "method": {"name": "r²SCAN", "program": "dft", "known_error": "On alloys and other crystals with few anions or none in our tests, it missed measured formation enthalpies by 0.05 eV per atom and volumes by 1.5% on average. Its competing phases and elements may have used any of our builds. Put on one zero, their energies agreed within 0.13 meV per atom in nine of ten, but about one magnetic run in fifty ended in another state."}, "notes": ["A learned potential took the relaxation's first steps, and DFT finished it. No distortion of lower symmetry was looked for, except any that an order of spins or orbitals brings, so the crystal may be unstable against one.", "The values with spin–orbit coupling rest on a further run, with no atom moved. All the others leave it out.", "The hull is built from a list of measured and predicted phases of these elements, in the same method. Most of those were relaxed by a learned potential and then loosely by DFT, which in a few left the potential's cell as it was.", "In our tests the cohesive energies of 22 transition metals missed by 0.4 eV per atom on average, and a compound carries its elements' errors in proportion.", "The states at the Fermi level are averaged over about 0.1 eV.", "A label such as Mo1 counts that element's sites, in the structure's order.", "The formation energy is relative to bcc V, bcc Mo and fcc Pt.", "Our list of phases has no other structure of this formula, so none was compared."], "structure": {"cell": {"a": 4.315, "c": 6.112}, "sites": [["V", "4i", 0, 0.5, 0.2423], ["Mo", "1a", 0, 0, 0], ["Mo", "1b", 0, 0, 0.5], ["Mo", "1c", 0.5, 0.5, 0], ["Pt", "1d", 0.5, 0.5, 0.5]], "relaxed_in": "r²SCAN", "before_relaxation": {"source": "a calculated one from the Alexandria database", "space_group": "P4/mmm", "cell": {"a": 4.34, "c": 6.153}, "sites": [["V", "4i", 0, 0.5, 0.2416], ["Mo", "1a", 0, 0, 0], ["Mo", "1b", 0, 0, 0.5], ["Mo", "1c", 0.5, 0.5, 0], ["Pt", "1d", 0.5, 0.5, 0.5]]}}, "values": {"formation_energy_eV_per_atom": -0.268, "energy_above_hull_meV_per_atom": 33, "cohesive_energy_eV_per_atom": 5.42, "band_gap_eV": 0.0, "states_at_fermi_level_per_eV_per_atom": 0.65, "unenhanced_sommerfeld_coefficient_mJ_per_K2_per_mol_of_atoms": 1.54, "density_g_per_cm3": 10.02, "volume_Å3_per_atom": 14.23, "magnetic_order": "none", "formation_energy_with_spin_orbit_eV_per_atom": -0.271, "band_gap_with_spin_orbit_eV": 0.0, "states_at_fermi_level_with_spin_orbit_per_eV_per_atom": 0.65, "dimensions_of_bonding": 3, "is_polar": false, "nearest_neighbours_Å": {"V–Mo": 2.62, "V–Pt": 2.67}, "neighbours": {"V": "6 Mo (4 at 2.62 and 2 at 2.67 Å), 2 Pt at 2.67 Å and 6 V (1 at 2.96, 4 at 3.05 and 1 at 3.15 Å)", "Mo1": "8 V at 2.62 Å and 6 Mo (4 at 3.05 and 2 at 3.06 Å)", "Mo2": "8 V at 2.67 Å, 4 Pt at 3.05 Å and 2 Mo at 3.06 Å", "Mo3": "8 V at 2.62 Å, 4 Mo at 3.05 Å and 2 Pt at 3.06 Å", "Pt": "8 V at 2.67 Å and 6 Mo (4 at 3.05 and 2 at 3.06 Å)"}, "lowest_mixture_of_other_formulas": [{"formula": "VMo2", "space_group": "I4/mmm", "share_of_atoms": 0.562, "formation_energy_eV_per_atom": -0.131, "structure_is_from": "Alexandria"}, {"formula": "V3Pt", "space_group": "Pm-3n", "share_of_atoms": 0.375, "formation_energy_eV_per_atom": -0.492, "structure_is_from": "the Materials Project"}, {"formula": "VPt", "space_group": "Pmma", "share_of_atoms": 0.062, "formation_energy_eV_per_atom": -0.678, "structure_is_from": "the Materials Project"}], "energy_above_that_mixture_meV_per_atom": 33}, "notes_on_the_results": {"notes": ["No lower state came from starting with parallel or opposed spins."]}, "run_times": {"relaxation_and_ground_state": ["The learned potential PET-OMat, first guess at the structure, which DFT may not use (8 atoms): 9 s on 4 vCPUs (Intel Xeon).", "r²SCAN single point, 11 runs: from 7 s (8 atoms, 256 k-points, light settings) to 30 s (16 atoms, 128 k-points, spin-polarised, light settings) on 4 vCPUs (AMD EPYC), summing to 2.8 min.", "r²SCAN relaxation (8 atoms, 360 k-points, 4 steps): 14 s on 4 vCPUs (AMD EPYC).", "r²SCAN single point with band energies (8 atoms, 392 k-points, bands at 193 k-points): 13 s on 4 vCPUs (AMD EPYC).", "r²SCAN single point with density of states (8 atoms, 245 k-points, 1,960-point k-mesh for the density of states): 11 s on 4 vCPUs (AMD EPYC).", "r²SCAN+SOC single point with density of states (8 atoms, 245 k-points, 1,960-point k-mesh for the density of states): 21 s on 16 vCPUs (AMD EPYC).", "Together these used 20 vCPU-minutes."]}}